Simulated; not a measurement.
{"formula": "Sr6Ti3MoO14", "space_group": "Pmm2", "property": "a calculation that gave no result", "of": {"calculation": "the phonons' Boltzmann equation", "settings": {"functional": "r2SCAN+U", "temperature": 300, "grain": 100}}, "method": {"name": "the phonons' Boltzmann equation, for the crystal as relaxed in r²SCAN+U (U = 1.4 eV on Ti and 2.7 eV on Mo)", "program": "dft"}, "notes": ["The remaining notes are on the crystal's structure and ground state.", "r²SCAN+U can choose the wrong magnetic order, or give one to a crystal that really has none.", "With a U, an order of the d orbitals can distort a crystal far more than it really does."], "caution": "Some of these results are doubtful; see the notes after them.", "structure": {"cell": {"a": 3.903, "b": 3.94, "c": 20.499}, "sites": [["Sr", "1a", 0, 0, 0], ["Sr", "1a", 0, 0, 0.1816], ["Sr", "1a", 0, 0, 0.3758], ["Sr", "1d", 0.5, 0.5, 0.5049], ["Sr", "1d", 0.5, 0.5, 0.6875], ["Sr", "1d", 0.5, 0.5, 0.8701], ["Ti", "1a", 0, 0, 0.5909], ["Ti", "1a", 0, 0, 0.7842], ["Ti", "1d", 0.5, 0.5, 0.0865], ["Mo", "1d", 0.5, 0.5, 0.284], ["O", "1a", 0, 0, 0.4958], ["O", "1a", 0, 0, 0.6877], ["O", "1a", 0, 0, 0.8795], ["O", "1b", 0, 0.5, 0.0881], ["O", "1b", 0, 0.5, 0.2834], ["O", "1b", 0, 0.5, 0.5924], ["O", "1b", 0, 0.5, 0.7829], ["O", "1c", 0.5, 0, 0.0876], ["O", "1c", 0.5, 0, 0.2834], ["O", "1c", 0.5, 0, 0.5924], ["O", "1c", 0.5, 0, 0.783], ["O", "1d", 0.5, 0.5, 0.1825], ["O", "1d", 0.5, 0.5, 0.3857], ["O", "1d", 0.5, 0.5, 0.9912]], "relaxed_in": "r²SCAN+U (U = 1.4 eV on Ti and 2.7 eV on Mo)", "starting_structure": "a guess, made by putting other elements into another crystal's structure, and relaxing or resizing it with learned potentials"}, "ground_state": {"method": "r²SCAN+U", "program": "dft", "energy_above_hull_meV_per_atom": 7, "magnetic_order": "antiferromagnetic", "kind_of_order_is_decided_in_this_method": false}, "notes_on_the_results": {"notes": ["Those differ slightly, which adds to the error of any difference between the runs, and can by itself fail a check.", "The conductivity isn't settled, since the fitted force constants miss the harmonic forces by 7.4%, where the limit is 5%. That is a failure of the fit, which in a magnet or a metal can come of the electrons changing their state as the atoms move.", "The remaining notes are on the crystal's structure and ground state.", "The crystal's structure is within 0.1 Å of space group P4mm.", "The crystal's relaxation began in space group P4mm with 24 atoms in the primitive cell, and didn't keep that symmetry.", "The magnetic order is undecided, since the states that were compared may fill their orbitals differently.", "The ground state's Fermi level lies about 1.2 eV above a gap of about 0.8 eV, with 4 electrons between them for every 48 atoms.", "The crystal comes out as a metal with its U, which suits insulators: a U favours moments, and an order of charges or orbitals that would open a gap can be missed."]}, "run_times": {"this_calculation": ["Drawing of randomly displaced supercells: 3 s on 4 vCPUs (AMD EPYC).", "r²SCAN+U single point, 13 runs (240 atoms, spin-polarised): from 16 min (12 k-points) to 33 min (16 k-points) on 32 vCPUs (AMD EPYC), summing to 5.1 h.", "r²SCAN+U single point, 23 runs (spin-polarised): from 7.8 min (192 atoms, 7 k-points) to 54 min (192 atoms, 18 k-points) on 16 vCPUs (AMD EPYC), summing to 8.1 h.", "r²SCAN+U single point, with its SCF unconverged, 2 runs (192 atoms, spin-polarised): 2.1 h (12 k-points) and 3.0 h (18 k-points) on 32 vCPUs.", "r²SCAN+U single point, out of memory, 2 runs (192 atoms, spin-polarised): 25 s (12 k-points) and 39 s (18 k-points) on 32 vCPUs (AMD EPYC).", "r²SCAN+U single point, 4 runs (spin-polarised): from 71 min (192 atoms, 12 k-points) to 2.4 h (192 atoms, 18 k-points) on 32 vCPUs, summing to 6.9 h.", "phono3py, harmonic phonons, after a fit of force constants to given forces (24 atoms, 243 q-points): 3.3 min on 16 vCPUs (Intel Xeon).", "Together these used 675 vCPU-hours."]}}